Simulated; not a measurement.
{"formula": "LuPuO4", "space_group": "P4/mmm", "property": "electric field gradients and quadrupole couplings", "method": {"name": "r²SCAN+U (U = 1 eV on Pu)", "program": "dft", "known_error": "In our tests on 74 crystals, none a known magnet or with a U, 83 quadrupole couplings lay typically 10% from the measured ones, but small ones can be far off, and in four salts with nearly degenerate d orbitals Fe's Mössbauer splittings were mostly 1.6 to 3 times too large."}, "notes": ["The gradients are for atoms at rest. Vzz is the tensor's principal value of largest size. A coupling is the size of eQVzz/h, for the isotope's tabulated quadrupole moment Q (Stone, IAEA, INDC(NDS)-0833, 2021).", "Spin–orbit coupling is left out, which can move the gradients at and beside Lu and Pu. In our tests it moved some heavy elements' by next to nothing, and Bi's in Bi₂Se₃ by over half.", "The gradients are those of the magnetic state, whose order, uneven filling of the orbitals or slight distortion can give a site a gradient or an asymmetry that the structure's symmetry forbids. Where it makes a site's atoms differ, the largest is given. An NQR line leaves out the hyperfine field of that order, which would split it.", "The remaining notes are on the crystal's structure and ground state.", "r²SCAN+U can choose the wrong magnetic order, or give one to a crystal that really has none."], "caution": "Some of these results are doubtful; see the notes after them.", "structure": {"cell": {"a": 3.724, "c": 5.267}, "sites": [["Lu", "1a", 0, 0, 0], ["Pu", "1d", 0.5, 0.5, 0.5], ["O", "4i", 0, 0.5, 0.2575]], "relaxed_in": "r²SCAN+U (U = 1 eV on Pu)", "starting_structure": "a calculated one, made by putting other elements into a structure from the Materials Project or the Crystallography Open Database and relaxing it with the learned potential PET-OMat"}, "values": {"sites": {"Lu": {"Vzz_1e21_V_per_m2": -2.66, "asymmetry": 0.0, "isotope": "175Lu", "quadrupole_coupling_size_MHz": 225, "highest_NQR_line_MHz": 48.1}, "Pu": {"Vzz_1e21_V_per_m2": null}, "O": {"Vzz_1e21_V_per_m2": -3.21, "asymmetry": 0.93, "Vzz_axis": "at right angles to c", "isotope": "17O", "quadrupole_coupling_size_MHz": 1.99, "highest_NQR_line_MHz": 0.533}}}, "ground_state": {"method": "r²SCAN+U", "program": "dft", "energy_above_hull_meV_per_atom": 1, "magnetic_order": "ferromagnetic", "kind_of_order_is_decided_in_this_method": false}, "notes_on_the_results": {"notes": ["In 10²¹ V/m², Vzz comes out as +7.18 (asymmetry 0.00) at Pu. That isn't given as a value, since the f shell may be partly filled, and this calculation can't be relied on for which of its orbitals are filled.", "By Löwdin's projections, O's p orbital along the axis of Vzz holds 1.67 electrons, and the two across it 1.58 each on average. These counts move charge from anions to cations, so they compare only between sites with like neighbours, and to about 0.03 electron. In our tests an imbalance of under 0.2 electron followed the gradient poorly.", "Where the asymmetry is near 1, Vzz's sign and axis say little.", "The remaining notes are on the crystal's structure and ground state.", "The ground state's moments on plutonium are the spins alone, without the orbital moments that spin–orbit coupling brings. The real moments on plutonium, and their order, may be quite different, or they may vanish.", "The magnetic order is undecided, since the lowest states are too close to rank with confidence.", "The gap depends on the order: in r²SCAN+U and on the same k-points, another state, with opposed spins and no net moment, has a gap that is 0.16 eV wider.", "The electrons with a U may settle in several states, and this is the lowest that a search found in this cell."]}, "run_times": {"this_property": ["r²SCAN+U single point with electric field gradients (6 atoms, 512 k-points, spin-polarised): 38 s on 4 vCPUs (Intel Xeon).", "r²SCAN+U single point (6 atoms, 512 k-points, spin-polarised): 37 s on 4 vCPUs (Intel Xeon).", "Together these used 5.0 vCPU-minutes."]}}